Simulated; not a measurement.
{"formula": "Ta5V", "space_group": "Cmcm", "property": "relaxed structure and formation energy", "method": {"name": "r²SCAN", "program": "dft", "known_error": "On alloys and other crystals with few anions or none in our tests, it missed measured formation enthalpies by 0.05 eV per atom and volumes by 1.5% on average. Its competing phases and elements may have used any of our builds. Put on one zero, their energies agreed within 0.13 meV per atom in nine of ten, but about one magnetic run in fifty ended in another state."}, "notes": ["A learned potential took the relaxation's first steps, and DFT finished it. No distortion of lower symmetry was looked for, except any that an order of spins or orbitals brings, so the crystal may be unstable against one.", "The values with spin–orbit coupling rest on a further run, with no atom moved. All the others leave it out.", "The hull is built from a list of measured and predicted phases of these elements, in the same method. Most of those were relaxed by a learned potential and then loosely by DFT, which in a few left the potential's cell as it was.", "In our tests the cohesive energies of 22 transition metals missed by 0.4 eV per atom on average, and a compound carries its elements' errors in proportion.", "The states at the Fermi level are averaged over about 0.1 eV.", "A label such as Ta1 counts that element's sites, in the structure's order.", "The formation energy is relative to bcc Ta and bcc V."], "structure": {"cell": {"a": 5.454, "b": 9.025, "c": 8.601}, "sites": [["Ta", "4a", 0, 0, 0], ["Ta", "8f", 0, 0.3348, 0.0623], ["Ta", "8g", 0.2423, 0.5913, 0.25], ["V", "4c", 0, 0.8358, 0.25]], "relaxed_in": "r²SCAN", "before_relaxation": {"source": "a calculated one from the Open Quantum Materials Database", "space_group": "Cmcm", "cell": {"a": 5.469, "b": 9.047, "c": 8.651}, "sites": [["Ta", "4a", 0, 0, 0], ["Ta", "8f", 0, 0.335, 0.0623], ["Ta", "8g", 0.2424, 0.592, 0.25], ["V", "4c", 0, 0.8361, 0.25]]}}, "values": {"formation_energy_eV_per_atom": 0.035, "energy_above_hull_meV_per_atom": 77, "cohesive_energy_eV_per_atom": 7.37, "band_gap_eV": 0.0, "states_at_fermi_level_per_eV_per_atom": 0.49, "unenhanced_sommerfeld_coefficient_mJ_per_K2_per_mol_of_atoms": 1.15, "density_g_per_cm3": 15.0, "volume_Å3_per_atom": 17.64, "magnetic_order": "none", "formation_energy_with_spin_orbit_eV_per_atom": 0.03, "band_gap_with_spin_orbit_eV": 0.0, "states_at_fermi_level_with_spin_orbit_per_eV_per_atom": 0.49, "dimensions_of_bonding": 3, "is_polar": false, "nearest_neighbours_Å": {"Ta–V": 2.57, "Ta–Ta": 2.64}, "neighbours": {"Ta1": "2 V at 2.61 Å and 10 Ta (4 at 2.70, 2 at 3.07 and 4 at 3.15 Å) [icosahedron]", "Ta2": "13 Ta at 3.07 to 3.31 Å and 3 V (1 at 3.10 and 2 at 3.17 Å)", "Ta3": "2 V at 2.57 and 2.70 Å and 10 Ta at 2.64 to 3.12 Å [icosahedron]", "V": "12 Ta (6 at 2.57 to 2.70 and 6 at 3.10 to 3.17 Å) [icosahedron]"}, "lowest_mixture_of_other_formulas": [{"formula": "Ta", "space_group": "P-42_1m", "share_of_atoms": 0.75, "formation_energy_eV_per_atom": -0.01, "lies_below_the_elements_reference": true, "structure_is_from": "the Materials Project"}, {"formula": "TaV2", "space_group": "P6_3/mmc", "share_of_atoms": 0.25, "formation_energy_eV_per_atom": -0.136, "structure_is_by_analogy": true}], "energy_above_that_mixture_meV_per_atom": 77}, "notes_on_the_results": {"notes": ["Another structure of this formula, one from Alexandria in space group Cmmm, lies 20 meV per atom below the crystal. That structure has a formation energy of 0.015 eV per atom and 17.5 Å³ per atom, and is listed with 6 atoms in its primitive cell. On its own mesh of k-points, that structure's gap is zero in r²SCAN.", "The TaV₂ in the mixture lies 15 meV per atom below a measured form, which is in space group Fd-3m (COD 1527465).", "No lower state came from starting with parallel or opposed spins."]}, "run_times": {"relaxation_and_ground_state": ["The learned potential PET-OMat, first guess at the structure, which DFT may not use (12 atoms): 8 s on 4 vCPUs (Intel Xeon).", "r²SCAN single point, 7 runs (12 atoms): from 19 s (192 k-points, light settings) to 50 s (180 k-points, spin-polarised, light settings) on 4 vCPUs (Intel Xeon), summing to 3.8 min.", "r²SCAN single point, 5 runs: from 6 s (12 atoms, 500 k-points) to 42 s (24 atoms, 90 k-points, spin-polarised, light settings) on 16 vCPUs, summing to 2.1 min.", "r²SCAN relaxation (12 atoms, 180 k-points, 5 steps): 6 s on 16 vCPUs (AMD EPYC).", "r²SCAN single point with band energies (12 atoms, 240 k-points, bands at 193 k-points): 40 s on 16 vCPUs (Intel Xeon).", "r²SCAN single point with density of states (12 atoms, 108 k-points, 864-point k-mesh for the density of states): 14 s on 16 vCPUs (Intel Xeon).", "r²SCAN+SOC single point with density of states (12 atoms, 108 k-points, 864-point k-mesh for the density of states): 18 s on 16 vCPUs (AMD EPYC).", "Together these used 70 vCPU-minutes."]}}